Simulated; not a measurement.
{"formula": "BaGeOF4", "space_group": "Pbcm", "property": "point defect", "of": {"defect": "O on F's site", "site": ["F", "4d", 0.0809, 0.4093, 0.25]}, "method": {"name": "r²SCAN supercell at one k-point, searched from several starting structures in PBEsol, corrected for its size, and set against HSE06's band edges", "program": "VASP 6.6.1, with our DFT code for the band edges and the permittivity, and pydefect 0.10.1 for the correction"}, "notes": ["Only the nearest neighbours are listed, so longer bonds may be left out.", "The remaining notes are on the crystal's structure and ground state.", "The gap of a halide in r²SCAN is typically 25 to 35% too narrow, by our tests."], "caution": "Some of these results are doubtful; see the notes after them.", "structure": {"cell": {"a": 5.304, "b": 13.34, "c": 5.34}, "sites": [["Ba", "4d", 0.2362, 0.1008, 0.25], ["Ge", "4d", 0.1994, 0.8234, 0.25], ["O", "4c", 0.941, 0.25, 0], ["F", "4d", 0.0809, 0.4093, 0.25], ["F", "4d", 0.4902, 0.2689, 0.25], ["F", "8e", 0.321, 0.5837, 0.517]], "relaxed_in": "r²SCAN", "starting_structure": "a guess, made by putting other elements into another crystal's structure, and relaxing or resizing it with learned potentials"}, "values": {"stable_charges": null, "transition_levels": null, "formation_energy_with_fermi_level_at_valence_band_top_eV": null, "formation_energy_with_fermi_level_in_mid_gap_eV": null}, "ground_state": {"method": "r²SCAN", "program": "our DFT code", "energy_above_hull_meV_per_atom": 0, "magnetic_order": "none"}, "notes_on_the_results": {"notes": ["Charges from +1 to −1 were calculated, in a supercell of 112 atoms whose images lie 10.7 Å apart. There, at one mean-value k-point, away from Γ, VASP relaxed ten defect structures with PBEsol, and then, with r²SCAN, the best at each charge that the defect held. A relaxation stops, often at its first step in the second functional, once it is predicted to gain under 4 meV more in the first or 8 meV in the second, and that gain is counted. One that runs out of steps may have up to 50 meV left. The size correction (after Kumagai and Oba) uses a static permittivity of 8.7 to 11.4 by axis. Of three sites it is on the one that is lowest at a charge of −1, by 0.10 and 0.10 eV in PBEsol. Its other charges were started only there, and on another site its levels may differ.", "The band edges are HSE06's, by our DFT code, 6.3 eV apart. Aligned by the mean electrostatic potential, HSE06's valence-band top lies 0.88 eV below r²SCAN's, and its conduction-band bottom 0.40 eV above r²SCAN's, whose gap is 5.00 eV with the supercell's settings. Unless it is said below, a deep level stays put while those edges move, so its depth changes by that edge's shift.", "The defect's levels aren't settled, since at a charge of +1 a run didn't finish or didn't settle.", "The study goes on without counting those runs of the defect, so none of the numbers below is settled. As the Fermi level rises through the gap, the defect's charge goes from 0 to −1. (0/−1) lies 2.07 eV above the valence-band top and 4.21 eV below the conduction-band bottom. A missing state could only deepen the acceptor level.", "At a charge of −1, it has 1 Ge at 1.77 Å, where F had 1 Ge at 1.88 Å. At a charge of 0, with one unpaired electron and 88% of the atoms' spin on one O, it has 1 Ge at 1.90 Å and 2 Ba at 2.81 Å, where F had 1 Ge at 1.88 Å and 2 Ba at 2.80 Å.", "Formation energy, not settled: 0.88 eV with the Fermi level in mid-gap (1.95 eV at the valence-band top and −2.26 eV at the conduction-band bottom), under the conditions of growth that favour the defect most, with chemical potentials, counted from the elements at 0 K, of −1.10 eV for O and −2.84 eV for F, in equilibrium with O₂ gas at 1000 K and 1 bar, solid BaF₂ from the Materials Project and solid GeO₂ from the Materials Project. Under the conditions that favour it least, it costs 0.98 eV more. Where the energy is below zero, the defect would form until it had moved the Fermi level.", "At a charge of 0 the defect can capture an electron from the conduction-band bottom, which frees 4.21 eV. Its luminescence isn't settled, since its levels aren't, so these numbers are only for information. The atoms then move, by 5.1 amu^½ Å in mass-weighted distance, and give 1.93 eV to phonons, so the emission peaks at 2.28 eV. Of that relaxation, 0.51 eV is the correction for the cell's size, mostly for the ions' polarisation beyond it. The motion and its forces are only those within the cell. By the forces that set off that motion, the phonons' mean energy is 48 meV, and so the Huang–Rhys factor is 40. That makes the band 0.72 eV wide at half its height in the cold, and 0.84 eV at 300 K. The two states' parabolas cross 0.67 eV up, which is the classical barrier to capture without light. Any error in HSE06's gap passes into these energies.", "At a charge of +1 at least one starting structure didn't settle, or rearranged the whole cell, and is left out."], "on_the_method": {"known_error": "This sort of defect wasn't checked systematically, but donors' levels deeper than 0.1 eV were 0.4 eV from measured ones on average, and anion vacancies' 0.6 eV; formation energies were 0.5 eV off for Schottky and Frenkel pairs, nearly all in halides, and a like calculation of neutral oxygen vacancies was 0.8 eV off."}}, "run_times": {"this_property": ["Our DFT code, r²SCAN single point (28 atoms, 36 k-points): 16 s on 4 vCPUs (AMD EPYC).", "Our DFT code, HSE06 single point with band energies (28 atoms, 18 k-points, bands at 2 k-points): 96 s on 16 vCPUs (Intel Xeon).", "Our DFT code, r²SCAN single point with band energies (28 atoms, 64 k-points, bands at 4 k-points): 31 s on 4 vCPUs (AMD EPYC).", "Our DFT code, r²SCAN DFPT Γ-point phonons, permittivity and Born charges with their ground state (28 atoms, 36 k-points, further k-points of its own for the field's response): 82 s on 16 vCPUs (Intel Xeon).", "pydefect, finite-size charge corrections, 11 runs: 2 to 3 s each on 4 vCPUs (AMD EPYC), summing to 28 s.", "Its runs, timed or not, include those on the perfect crystal, and any on an element, but not those behind its hull of competing phases."]}}